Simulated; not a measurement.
{"series": "elimination from an adsorbed fragment, as the site changes (reaction: AsH₂* + H* → AsH* + H₂(g); crystal: Ge; face: (001)-2×1; cover of the other sites: H)", "what_changes": "the site", "about": "These values are gathered from the members' own records, and the series may have further members that aren't given here. A pair of members is compared in the methods that have both. The methods disagree on it if two put it in opposite orders, each by more than any stated margin, and it's otherwise too close to tell if one is within that margin. Signs are counted likewise. A percentage is null where the mean size is within the margin. Agreement between methods doesn't show that they're right.", "quantities": [{"quantity": "the reaction energy, in eV", "methods_and_checks": ["Plane-wave PAW DFT on slabs in the DFT code, with no zero-point terms. A learned potential proposed the structures, r²SCAN+rVV10 converged them, and any other method is a single point on those. This sort of step hasn't been checked against measurements. Where 17 of our saddles' energies from the gas were set against experiments, mostly for small molecules on silicon and metals, r²SCAN+rVV10 was off by 0.38 eV on average (70% of their mean size), and too low in 16. On the same structures the error was 0.30 eV (55%) in rev-vdW-DF2, 0.28 eV (51%) in RPBE. RPBE has no dispersion term, so can put a state that dispersion binds, as it does a large adsorbed molecule, far too high. The methods' agreement is therefore also counted without it."], "members": [{"member": "at neighbouring atoms of two dimers in one row (Ge–AsH₂ and Ge–H)", "r²SCAN+rVV10": 1.03, "HSE06-D3(BJ)": 1.11, "rev-vdW-DF2": 0.72, "RPBE": 0.68, "ωB97M-V": 1.31}, {"member": "at the two atoms of one dimer (Ge–AsH₂ and Ge–H)", "note": "Its own record lists a doubt.", "r²SCAN+rVV10": 0.82, "HSE06-D3(BJ)": 0.9, "rev-vdW-DF2": 0.69, "RPBE": 0.66}], "agreement": {"margin": 0.03, "all methods but RPBE": {"on_each_member's_sign": {"agree": 2, "disagree": 0}, "on_each_pair's_order": {"agree": 0, "disagree": 0, "too_close_to_tell": 1}}, "all methods": {"on_each_member's_sign": {"agree": 2, "disagree": 0}, "on_each_pair's_order": {"agree": 0, "disagree": 0, "too_close_to_tell": 1}}, "HSE06-D3(BJ) against r²SCAN+rVV10": {"on_each_member's_sign": {"agree": 2, "disagree": 0}, "on_each_pair's_order": {"agree": 1, "disagree": 0}, "mean_difference": 0.08, "mean_absolute_difference_as_percent_of_the_mean_size": 8.6, "mean_absolute_difference_in_changes_between_members_as_percent_of_their_mean_size": 0.0}, "rev-vdW-DF2 against r²SCAN+rVV10": {"on_each_member's_sign": {"agree": 2, "disagree": 0}, "on_each_pair's_order": {"agree": 0, "disagree": 0, "too_close_to_tell": 1}, "mean_difference": -0.22, "mean_absolute_difference_as_percent_of_the_mean_size": 23.8, "mean_absolute_difference_in_changes_between_members_as_percent_of_their_mean_size": 85.7}, "RPBE against r²SCAN+rVV10": {"on_each_member's_sign": {"agree": 2, "disagree": 0}, "on_each_pair's_order": {"agree": 0, "disagree": 0, "too_close_to_tell": 1}, "mean_difference": -0.255, "mean_absolute_difference_as_percent_of_the_mean_size": 27.6, "mean_absolute_difference_in_changes_between_members_as_percent_of_their_mean_size": 90.5}}}]}